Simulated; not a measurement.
{"formula": "BaGdAgS3", "space_group": "Cmcm", "property": "band gap", "method": {"name": "HSE06, without phonons or spin–orbit coupling", "program": "dft", "known_error": "In our tests on 80 compounds of Cu or Ag, HSE06 missed the measured gap by 0.35 eV on average, and was usually too narrow."}, "notes": ["Whether the gap is direct is judged in the zone of the magnetic cell, which is twice as large as the crystal's primitive cell and folds its bands.", "HSE06 with spin–orbit coupling isn't set up here for magnets.", "The remaining notes are on the crystal's structure and ground state.", "r²SCAN+rVV10 can choose the wrong magnetic order, or give one to a crystal that really has none."], "caution": "The crystal's structure or ground state is in some doubt; see the notes after the results.", "values": {"band_gap_eV": 2.51, "gap_type": "indirect", "least_direct_gap_eV": 2.81, "band_gap_with_spin_orbit_eV": null}, "structure": {"cell": {"a": 4.133, "b": 13.639, "c": 10.349}, "sites": [["Ag", "4c", 0, 0.4687, 0.25], ["Ba", "4c", 0, 0.7466, 0.25], ["Gd", "4a", 0, 0, 0], ["S", "4c", 0, 0.0769, 0.25], ["S", "8f", 0, 0.3646, 0.0515]], "relaxed_in": "r²SCAN+rVV10", "starting_structure": "a calculated one from the Alexandria database"}, "ground_state": {"method": "r²SCAN+rVV10", "program": "dft", "energy_above_hull_meV_per_atom": 0, "band_gap_eV": 1.96, "magnetic_order": "antiferromagnetic"}, "notes_on_the_results": {"notes": ["The remaining notes are on the crystal's structure and ground state.", "Learned potentials relaxed some other structures of this formula and put them higher, and DFT didn't calculate them, so one may still be lower."]}, "run_times": {"this_property": ["HSE06 single point with band energies (24 atoms, 12 k-points, bands at 5 k-points, spin-polarised): 77 s on 16 vCPUs (AMD EPYC)."]}}